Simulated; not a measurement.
{"step": "Ta(HF)NF* → TaNF* + HF*", "face": "ε-TaN(10-11)", "about": "Part of a network of reactions for the thermal atomic layer deposition of TaN on itself. The slab was cut from the crystal at rev-vdW-DF2's lattice (a = 5.210, c = 2.913 Å), and is 9.2 Å thick, with its lowest 58% of atoms held and N outermost. In rev-vdW-DF2 it had the lowest surface energy of 12 endings with the film's own formula, of 4 low-index faces that aren't polar, each in its smallest cell. In rev-vdW-DF2's tests of this slab with Cl, CO and an adatom, a finer k-mesh than the energies' moved an energy of adsorption by up to 0.02 eV (0.7%), a wider cell (where the site was the same) by 0.006 eV (0.3%), and more held layers by 0.03 eV (1.1%), where the percentages are of those energies' mean size. Vibrations are taken on a rigid slab, so by the reduced mass the stretch of a bond to one of its N, other than H's, can be a quarter or more too low. The film is taken to be this form of the crystal, though it may grow in another, or be amorphous.", "method": "Plane-wave PAW DFT in our DFT code. rev-vdW-DF2 made the structures and vibrations, from starts that learned potentials proposed, and r²SCAN+rVV10, optB88-vdW and RPBE are single points on those structures. optB88-vdW is close kin to rev-vdW-DF2, so their agreement shows little, and RPBE has no dispersion, so it binds large fragments too weakly. A star marks what is adsorbed. Each fragment is alone in its cell on a clean face, where a film that grows is crowded and rough. Energies are electronic, with no zero-point energy unless they say so. The slab is Ta48N48, with its lowest 56 atoms held, in a cell of 1.12 nm² by 25 Å, with a dipole correction. Its k-mesh is 2×2 shifted for structures and 3×3 shifted for energies, which are extrapolated from a Gaussian smearing of 0.2 eV. Each energy had a search for lower electronic states. rev-vdW-DF2's also tested for a magnet, and the other methods have spin only where it found one. Wavenumbers are with the slab held still, so by the reduced mass the stretch of a bond to one of its atoms is too low, by up to about half where that atom is much the lighter. Reactants and products are each at their lowest found, and apart, from runs that aren't among those timed here. Atoms count as bonded within 1.22 times the sum of their covalent radii plus 0.1 Å, and hollows of different stacking aren't told apart.", "search": "The learned potential PET-MAD began 18 scans and 40 guesses with the bonds half made, and refined the lowest, which it also tried at 24 other places. Another learned potential climbed from 32 copies of the lowest tops. DFT tried 4 of the lowest paths, and a lower one may exist. Moves between sites and conformers are taken to be faster than the step. One calculator jumped between all these structures, which is the likely cause of any warning on its trajectory's energy.", "known_errors": ["Against 15 barriers of small molecules on Ru, Rh, Ir and NiAl, derived from measurements (three are those of functionals that match molecular beams, one of them RPBE), the mean absolute error was 0.41 eV (46% of the mean size) in rev-vdW-DF2, 0.50 (55%) in r²SCAN+rVV10, 0.35 (39%) in optB88-vdW and 0.16 (18%) in RPBE. On average rev-vdW-DF2 put the 7 from the gas 0.56 eV (77%) too low, the 5 splittings on the surface 0.29 eV (31%) too low and the 3 recombinations 0.28 eV (22%) too high. In rev-vdW-DF2, 29 differences between them of over 0.2 eV (0.87 on average) were 58% off, and 86% had the right sign. So rev-vdW-DF2 missed our pass mark (0.2 eV and 25%, with differences under 50% off and 85% right in sign). RPBE met it. Trends between faces are barely tested. No measured case had a halogen, a precursor or a large ligand, or was on Mo or a silicide.", "In all 26 whole reactions that were checked against tabulated enthalpies (of metal halides, carbonyls and RuO₄), all four methods put the way from the gaseous precursor to the film too far uphill, by a mean 1.6 to 1.9 eV a molecule (47% to 57% of the mean size). Their spread doesn't show this error, and how it's shared among the steps is unknown.", "A random 162 steps were searched again on PET-MAD alone, about three times as hard and from another seed. In rev-vdW-DF2 its top was over 0.1 eV lower (about 14% of a typical barrier) in 24, and that much higher in 11. Only 10 of the lower ones were converged saddles that lead to the products, and those were at most 0.5 eV lower.", "As a test of the program alone, VASP made r²SCAN+rVV10 single points on the same structures for 1099 steps of smaller fragments without spin. Its barriers differed from our DFT code's by a mean 0.004 eV (0.6% of their mean size), and by at most 0.03."], "outcome": "The top is a saddle that was converged on DFT's forces, with a negative curvature along its mode. DFT relaxations from its two sides gave the structures before and after it. Those could stop at 0.05 eV/Å, so either may be a shelf and no true minimum.", "top_above_the_reactants_eV": {"rev-vdW-DF2": 0.33, "r²SCAN+rVV10": 0.42, "optB88-vdW": 0.33, "RPBE": 0.15, "range": "0.27 eV, 88% of their mean size (0.09 eV without RPBE)"}, "rates": {"about": "By transition-state theory, at kT/h over the highest in free energy of the top and the two sides, with no tunnelling, diffusion or count of equivalent paths. Where two fragments meet, a constant is per site, and is to be multiplied by both coverages. The adsorbate's atoms vibrate harmonically on a rigid slab, with imaginary modes and those under 50 cm⁻¹ raised to that, which understates the entropy of what is loosely bound.", "°C": [200, 300, 400], "forward": {"rev-vdW-DF2_zero_point_change_to_the_top_eV": 0.06, "rev-vdW-DF2_prefactor_over_the_top_at_300_°C_per_s": "1.1e+13", "log10_rate_constant_per_s": {"rev-vdW-DF2": [8.8, 9.6, 10.1], "r²SCAN+rVV10": [7.9, 8.8, 9.4], "optB88-vdW": [8.8, 9.6, 10.1], "RPBE": [10.7, 11.2, 11.5], "range": [2.8, 2.4, 2.1], "range_without_RPBE": [0.9, 0.8, 0.7]}}}, "in_rev-vdW-DF2": {"apart": {"Ta(HF)NF*": "Ta to 2 N and 4 Ta; N to 2 Ta", "TaNF*": "Ta to 2 N and 4 Ta; N to 2 Ta"}, "along_the_path": {"before": {"eV_against_the_top_on_the_structures_mesh": -0.08, "parting_Ta1–F2_Å": 2.4, "bonded": "Ta to 2 N and 4 Ta; N to 2 Ta"}, "top": {"eV_against_the_top_on_the_structures_mesh": 0.0, "parting_Ta1–F2_Å": 3.18, "bonded": "Ta to 2 N and 4 Ta; N to 2 Ta"}, "after": {"eV_against_the_top_on_the_structures_mesh": -0.29, "parting_Ta1–F2_Å": 3.62, "bonded": "Ta to 2 N and 4 Ta; F to 1 Ta; N to 2 Ta"}}, "at_the_top": {"bonds_to_the_slab_Å": {"Ta1–N(s)": [1.97, 2.08], "Ta1–Ta(s)": [2.86, 3.01, 3.02, 3.53], "N5–Ta(s)": [2.11, 2.28]}, "own_bonds_Å": {"F2–H3": 0.95, "Ta1–F4": 1.94, "Ta1–N5": 1.89}, "bader_charge_e": 0.03, "bader_charges_e": {"Ta1": 2.16, "F2": -0.74, "H3": 0.71, "F4": -0.71, "N5": -1.4}, "work_function_eV": {"clean": 4.28, "with_it": 4.59}, "d_band_centre_of_the_bonded_atoms_when_clean_eV": 0.95, "largest_move_of_a_slab_atom_Å": 0.16, "wavenumbers_cm-1": "35i 25 59 74 131 162 181 221 305 479 504 541 604 686 3667", "structure_Å": "Ta1 0.00 0.00 1.06; F2 -1.88 -1.28 3.27; H3 -1.41 -0.50 3.53; F4 -0.23 0.68 2.86; N5 1.52 -1.10 0.80; Ta(s) -1.63 0.33 -1.27; Ta(s) 0.33 2.94 -0.88; Ta(s) 0.45 -2.35 -0.78; N(s) 0.44 0.90 -0.77; Ta(s) 2.58 0.21 -0.48; N(s) -1.18 -1.27 0.13"}}, "notes": ["HF* has no energy, as it relaxed to F* + H*."], "doubts": ["Some of these results are doubtful; see the notes after them."], "notes_on_the_results": {"doubts": ["No minimum was found for HF on this face, so the barrier leaves out the products. With HF as a gas they lie 0.59 eV above the reactants in rev-vdW-DF2, and 0.27 eV above this top, so freeing it takes at least that much more."]}, "run_times": ["a search for a fragment's poses with the learned potential PET-MAD (101 atoms): 923 s on 16 vCPUs (Intel Xeon).", "a search for a step's saddles with the learned potential PET-MAD (101 atoms): 1,422 s on 16 vCPUs (AMD EPYC).", "rev-vdW-DF2 search for a saddle and its ends in our DFT code, with the learned potential PET-MAD choosing the steps, 2 runs (101 atoms): 1,805 to 2,738 s each on 16 vCPUs (Intel Xeon).", "rev-vdW-DF2 relaxation of a slab in our DFT code (96 atoms): 72 s on 16 vCPUs (AMD EPYC).", "rev-vdW-DF2 single point on a slab in our DFT code, with a search for lower electronic states, 3 runs (96 to 101 atoms): 51 to 1,028 s each on 16 vCPUs (AMD EPYC, Intel Xeon).", "r²SCAN+rVV10 single point on a slab in our DFT code, with a search for lower electronic states, 2 runs (96 to 101 atoms): 514 to 805 s each on 16 vCPUs (Intel Xeon).", "optB88-vdW single point on a slab in our DFT code, with a search for lower electronic states, 2 runs (96 to 101 atoms): 78 to 199 s each on 16 vCPUs (AMD EPYC, Intel Xeon).", "RPBE single point on a slab in our DFT code, with a search for lower electronic states, 2 runs (96 to 101 atoms): 87 to 153 s each on 16 vCPUs (AMD EPYC, Intel Xeon).", "searches for saddles and their ends with a learned potential, and not DFT (101 atoms): 32 s on one shared H100.", "rev-vdW-DF2 force constants of an adsorbate by finite differences in our DFT code (101 atoms): 970 s on 16 vCPUs (AMD EPYC)."]}